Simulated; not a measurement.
{"formula": "La2HgO4", "space_group": "C2/m", "property": "relaxed structure and formation energy", "method": {"name": "r²SCAN", "program": "dft", "known_error": "On oxides and halides in our tests, it missed measured formation enthalpies by 0.07 eV per atom and volumes by 1% on average. Its competing phases and elements may have used any of our builds. Put on one zero, their energies agreed within 0.13 meV per atom in nine of ten, but about one magnetic run in fifty ended in another state."}, "notes": ["A learned potential took the relaxation's first steps, and DFT finished it. No distortion of lower symmetry was looked for, except any that an order of spins or orbitals brings, so the crystal may be unstable against one.", "The values with spin–orbit coupling rest on a further run, with no atom moved. All the others leave it out.", "The hull is built from a list of measured and predicted phases of these elements, in the same method. Most of those were relaxed by a learned potential and then loosely by DFT, which in a few left the potential's cell as it was.", "A label such as La1 counts that element's sites, in the structure's order.", "The formation energy is relative to double hcp La, solid Hg and O₂ molecules.", "Our list of phases has no other structure of this formula, so none was compared.", "The relaxed crystal is itself among the listed phases, one from the Materials Project.", "The gap in r²SCAN is typically 20 to 30% too narrow, by our tests."], "structure": {"cell": {"a": 14.101, "b": 3.917, "c": 10.386, "beta": 120.31}, "sites": [["La", "4i", 0.1196, 0, 0.4563], ["La", "4i", 0.3401, 0, 0.2017], ["Hg", "4i", 0.3839, 0, 0.8378], ["O", "4i", 0.081, 0, 0.6547], ["O", "4i", 0.2738, 0, 0.3915], ["O", "4i", 0.297, 0, 0.9395], ["O", "4i", 0.463, 0, 0.7256]], "relaxed_in": "r²SCAN", "before_relaxation": {"source": "a calculated one from the Materials Project", "space_group": "C2/m", "cell": {"a": 14.111, "b": 3.909, "c": 10.41, "beta": 120.64}, "sites": [["La", "4i", 0.1194, 0, 0.4567], ["La", "4i", 0.3397, 0, 0.2014], ["Hg", "4i", 0.3841, 0, 0.8374], ["O", "4i", 0.0813, 0, 0.6544], ["O", "4i", 0.2728, 0, 0.3904], ["O", "4i", 0.297, 0, 0.9405], ["O", "4i", 0.4635, 0, 0.7241]]}}, "values": {"formation_energy_eV_per_atom": -2.822, "energy_above_hull_meV_per_atom": 0, "cohesive_energy_eV_per_atom": 5.63, "band_gap_eV": 2.81, "gap_is_direct": false, "least_direct_gap_eV": 2.98, "density_g_per_cm3": 7.27, "volume_Å3_per_atom": 17.69, "magnetic_order": "none", "formation_energy_with_spin_orbit_eV_per_atom": -2.829, "band_gap_with_spin_orbit_eV": 2.81, "least_direct_gap_with_spin_orbit_eV": 3.0, "dimensions_of_bonding": 3, "is_polar": false, "nearest_neighbours_Å": {"Hg–O": 1.98, "La–O": 2.37}, "neighbours": {"La1 and La2": "7 O at 2.37 to 2.62 Å", "Hg": "2 O at 1.98 Å (177° apart)", "O1": "4 La (2 at 2.37, 1 at 2.38 and 1 at 2.46 Å)", "O2": "4 La (2 at 2.49, 1 at 2.57 and 1 at 2.58 Å)", "O3 and O4": "1 Hg at 1.98 Å and 3 La at 2.47 to 2.62 Å"}, "shortest_distances_of_other_pairs_Å": {"Hg–Hg": 3.31, "La–Hg": 3.56, "La–La": 3.84}, "lowest_mixture_of_other_formulas": [{"formula": "La2O3", "space_group": "P-3m1", "share_of_atoms": 0.714, "formation_energy_eV_per_atom": -3.683, "structure_is_from": "the Materials Project"}, {"formula": "HgO", "space_group": "Pnma", "share_of_atoms": 0.286, "formation_energy_eV_per_atom": -0.403, "structure_is_from": "the Materials Project"}], "energy_above_that_mixture_meV_per_atom": -76}, "notes_on_the_results": {"notes": ["Through its 7 O, La1 shares edges with 9 La, and a corner with 1 La. Through its 7 O, La2 shares edges with 8 La, and a corner with 1 La. That count leaves out Hg.", "No moments survive from a start with parallel spins.", "The band gap is indirect, from the zone-boundary point k = (0.5, 0.5, −0.5) to Γ. The least direct gap lies at Γ. Here k is in the reciprocal axes of the conventional cell."]}, "run_times": {"relaxation_and_ground_state": ["The learned potential PET-MAD, first guess at the structure, which DFT may not use (14 atoms): 16 s on 4 vCPUs (AMD EPYC).", "r²SCAN single point, 2 runs (14 atoms): 9 s (30 k-points) and 17 s (48 k-points, spin-polarised) on 4 vCPUs (Intel Xeon 6975P-C).", "r²SCAN single point (14 atoms, 160 k-points): 7 s on 16 vCPUs (AMD EPYC).", "r²SCAN relaxation (14 atoms, 48 k-points, 6 steps): 13 s on 4 vCPUs (AMD EPYC 9R45).", "r²SCAN single point with band energies (14 atoms, 48 k-points, bands at 98 k-points): 19 s on 16 vCPUs (AMD EPYC).", "r²SCAN single point with band energies (14 atoms, 48 k-points, bands at 36 k-points): 32 s on 4 vCPUs (Intel Xeon).", "r²SCAN+SOC single point with band energies (14 atoms, 30 k-points, bands at 12 k-points): 71 s on 4 vCPUs (Intel Xeon).", "Together these used 17 vCPU-minutes."]}}